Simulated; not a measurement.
{"material": "I4/mmm Gd₂BiO₂(101) on Pmn2₁ WTe₂(001)", "family": "joints between two conductors", "design": {"substrate": "WTe2", "film": "Gd2BiO2", "fit": 1}, "method": "One abrupt interface between two stoichiometric slabs in vacuum, at 0 K, with the film strained to the substrate. Indices are on the axes of each space group's standard setting. Each crystal was relaxed beforehand in r²SCAN+rVV10 in VASP. The learned potential PET-MAD ranked its faces and endings, and with D3 chose the arrangement, and but for magnetic metals and some other magnets set the film's thinning and inner displacements and each slab's far face, which DFT holds as they are. r²SCAN+rVV10 in our DFT code (PAW, 480 eV, dipole correction) relaxed up to 6 Å on each side of the interface, and the same atoms of each slab alone, for up to three pairs of endings. The values are those of the pair with the highest work of separation less the cost of its two cuts, which is the potential's less what the bare slabs gain in DFT.", "check_against_measurements": {"summary": "The works were compared with published values for 30 pairs. The 6 pairs of solid elements, whose values rest on estimated surface energies, were 0.27 J/m² off (root mean square), but the 24 of a metal on a carbide, nitride or boride, mostly measured as liquid drops and then raised by 28% (the median by which the solid metals' calculated surface energies exceed their liquids' measured surface tensions), were 1.3 J/m² too high on average, and their differences hardly beat predicting none (1.15 against 1.26 J/m²). The work functions of 41 faces, nearly all of elements, were 0.31 eV off, and 0.11 eV too low on average. Works between other compounds, and the distance, are unchecked. About a fifth of the library was added after this comparison: most of its magnets, ordered alloys and semimetals, every crystal of over 24 atoms, and those with Pr, Nd or a noble gas.", "properties": {"work of separation": {"bar": "missed, with an error in a change of 1.18 J/m², against a bar of 0.45 and 1.44 for predicting no change", "least_change_taken_as_resolved": "1.45 J/m²"}, "contact potential": {"bar": "missed, with an error in a change of 0.41 eV, against a bar of 0.30 and 0.82 for predicting no change", "least_change_taken_as_resolved": "0.45 eV"}}}, "known_limit": "Where our DFT code holds a lanthanide's 4f shell in the core, it uses pslibrary's PAW files with an added f projector. That projector was set by agreement with VASP, so a repeat in VASP isn't wholly independent.", "warnings": ["The 4f electrons of Gd are held in the core, as for a trivalent atom, by pslibrary's PAW files with an added f projector that was set by agreement with VASP.", "Nothing tests how far the two crystals would react in time, or whether this interface could be grown. Other faces, endings or oxygen contents can give very different values."], "caution": "Some of these results are doubtful; see the notes after them.", "substrate": {"formula": "WTe2", "space_group": "Pmn2_1", "lattice_lengths_A": [3.497, 6.279, 14.387], "face": "(001)", "cells_in_the_ending": 1, "outer_planes_before_relaxing": "Te, Te at 0.6 Å, W₂ at 2.1 Å", "on_the_relaxed_bare_face": "each element's outermost atom lies at a depth of 0.0 Å for Te and 2.0 Å for W", "bare_work_function_eV": 4.65}, "film": {"formula": "Gd2BiO2", "space_group": "I4/mmm", "lattice_lengths_A": [3.882, 3.882, 13.511], "face": "(101)", "cells_in_the_ending": 1, "outer_planes_before_relaxing": "O, Gd at 0.3 Å, Gd at 1.6 Å, O at 1.9 Å", "on_the_relaxed_bare_face": "each element's outermost atom lies at a depth of 0.0 Å for O, 0.5 Å for Gd and 2.6 Å for Bi", "note": "The lattice lengths are the unstrained crystal's, and the bare levels the strained film's.", "bare_work_function_eV": 2.08}, "fit": "5 cells of Gd₂BiO₂(101) on 6 of WTe₂(001), with [1-1-1] along [110], in 131.7 Å² and 172 atoms; the film is strained by +0.8% and −4.2% in the plane and +2.5% along its normal", "values": {"work_of_separation_J_per_m2": 0.67, "shortest_distance_across_A": 3.0, "contact_potential_eV": -2.57}, "standard_errors": {}, "definitions": {"work_of_separation_J_per_m2": "The energy to part the interface into two relaxed slabs, with the film still strained.", "shortest_distance_across_A": "The shortest distance between an atom of the substrate and one of the film.", "contact_potential_eV": "The film's work function less the substrate's, on the bare faces that join."}, "search": ["the learned potential PET-MAD, with D3's dispersion, relaxed 48 placings of 3 pairs of endings, and has a work of separation of 0.68 J/m² for this one", "WTe₂ ends, before relaxing and in one cell of its face, in Te, Te at 0.6 Å, W₂ at 2.1 Å", "Gd₂BiO₂ ends, before relaxing and in one cell of its face, in O, Gd at 0.3 Å, Gd at 1.6 Å, O at 1.9 Å", "the potential has no spin, and was given Y in place of Gd"], "other_endings": ["in the same DFT with Gd₂BiO₂ ending in Gd, O at 0.3 Å, Bi at 1.2 Å, O at 2.2 Å, which ranks 0.14 J/m² behind: contact potential −1.90 eV and work of separation 0.63 J/m², with a bare work function of 2.75 eV for Gd₂BiO₂ and Gd–Te nearest across (its joined cell's furthest atom, of Gd, moved 0.78 Å)", "in the same DFT with Gd₂BiO₂ ending in Bi, O at 0.9 Å, Gd at 1.2 Å, Gd at 2.5 Å, which ranks 0.19 J/m² behind: contact potential −1.10 eV and work of separation 0.48 J/m², with a bare work function of 3.56 eV for Gd₂BiO₂ and O–Te nearest across (its joined cell's furthest atom, of Bi, moved 1.18 Å; less sure, for an unsettled relaxation)"], "bonding": "shortest distance across 3.00 Å (O–Te, the film's atom first); contacts within 1.17 times their covalent radii and 0.7 Å of both atoms' shortest: Gd–Te 6.1 per nm² at 3.16–3.88 Å", "structure": {"cell_A": [[3.497, 6.279, 0.0], [-17.483, 6.279, 0.0], [0.0, 0.0, 40.32]], "symbols": "Te Te W W Te Te Te Te W W Te Te Te Te W W Te Te Te Te W W Te Te Te Te W W Te Te Te Te W W Te Te Te Te W W Te Te Te Te W W Te Te Te Te W W Te Te Te Te W W Te Te Te Te W W Te Te Te Te W W Te Te Bi O Gd Gd O Bi O Gd Gd O Bi O Gd Gd O Bi O Gd Gd O Bi O Gd Gd O Bi O Gd Gd O Bi O Gd Gd O Bi O Gd Gd O Bi O Gd Gd O Bi O Gd Gd O Bi O Gd Gd O Bi O Gd Gd O Bi O Gd Gd O Bi O Gd Gd O Bi O Gd Gd O Bi O Gd Gd O Bi O Gd Gd O Bi O Gd Gd O Bi O Gd Gd O Bi O Gd Gd O", "substrate_atoms": 72, "positions_from_the_learned_potential_A": [[-12.23, 8.16, 6.59], [-13.98, 11.27, 7.2], [-13.98, 8.79, 8.57], [-12.24, 6.55, 8.78], [-12.24, 10.34, 10.13], [-13.99, 7.17, 10.76], [-14.1, 10.41, 13.9], [-12.2, 7.42, 14.26], [-12.13, 9.89, 15.67], [-14.25, 12.05, 16.04], [-13.91, 8.34, 17.28], [-12.16, 11.6, 17.72], [-8.73, 8.16, 6.59], [-10.49, 11.27, 7.2], [-10.48, 8.79, 8.57], [-8.74, 6.55, 8.78], [-8.75, 10.34, 10.13], [-10.49, 7.17, 10.76], [-10.49, 10.54, 13.66], [-8.82, 7.34, 14.27], [-8.8, 9.84, 15.66], [-13.82, 5.87, 15.83], [-10.5, 8.28, 17.2], [-12.26, 5.16, 17.89], [-5.24, 8.16, 6.59], [-10.49, 4.99, 7.2], [-6.99, 8.79, 8.57], [-5.25, 6.55, 8.78], [-8.75, 4.06, 10.13], [-6.99, 7.17, 10.76], [-10.54, 4.17, 13.7], [-5.32, 7.24, 14.46], [-8.93, 3.48, 15.73], [-10.52, 5.8, 15.88], [-7.18, 8.24, 17.31], [-8.89, 5.02, 17.9], [-1.74, 8.16, 6.59], [-6.99, 4.99, 7.2], [-3.49, 8.79, 8.57], [-1.75, 6.55, 8.78], [-5.25, 4.06, 10.13], [-3.5, 7.17, 10.76], [-7.05, 4.06, 13.83], [-1.68, 7.39, 14.39], [-5.17, 3.6, 15.74], [-7.3, 5.78, 15.89], [-3.51, 8.36, 17.29], [-5.32, 5.39, 17.69], [-15.73, 8.16, 6.59], [0.0, 4.99, 7.2], [0.01, 2.51, 8.57], [-15.74, 6.55, 8.78], [1.74, 4.06, 10.13], [0.0, 0.9, 10.76], [-0.06, 4.2, 13.91], [-15.86, 7.29, 14.52], [1.59, 3.49, 15.89], [-0.05, 5.82, 16.1], [-0.12, 1.95, 17.48], [1.63, 5.03, 18.08], [-1.74, 1.88, 6.59], [-3.49, 4.99, 7.2], [-3.49, 2.51, 8.57], [1.75, 6.55, 8.78], [-1.75, 4.06, 10.13], [0.0, 7.17, 10.76], [-3.44, 4.23, 13.8], [-1.83, 1.07, 14.48], [-1.8, 3.56, 15.88], [-3.33, 5.88, 15.94], [-3.59, 2.06, 17.41], [-1.83, 5.19, 18.07], [-5.31, 3.44, 33.73], [-2.75, 6.06, 33.57], [-2.02, 4.07, 33.28], [-1.79, 7.1, 31.86], [-3.94, 7.52, 31.54], [-4.76, 4.04, 30.68], [-2.12, 6.73, 29.68], [-1.46, 4.66, 29.35], [-4.55, 1.65, 28.12], [-3.19, 8.33, 27.8], [-4.02, 4.78, 26.86], [-1.35, 7.51, 25.91], [-3.49, 7.92, 25.59], [-3.76, 2.42, 24.38], [-5.89, 2.87, 24.04], [-3.15, 5.59, 22.87], [-4.1, 2.02, 22.17], [-6.22, 2.5, 21.89], [-3.13, 3.09, 20.52], [-5.19, 3.66, 20.35], [-2.52, 0.93, 33.73], [0.05, 3.55, 33.57], [0.78, 1.56, 33.28], [1.0, 4.58, 31.86], [-1.15, 5.01, 31.54], [-1.96, 1.53, 30.68], [0.68, 4.22, 29.68], [-16.15, 8.42, 29.35], [1.74, 5.42, 28.12], [-0.39, 5.82, 27.8], [-1.22, 2.27, 26.86], [1.44, 5.0, 25.91], [-0.69, 5.4, 25.59], [2.53, 6.2, 24.4], [0.4, 6.63, 24.04], [-0.39, 3.09, 22.85], [2.19, 5.81, 22.2], [0.07, 6.24, 21.88], [-0.31, 0.63, 20.6], [-2.38, 1.1, 20.31], [-13.71, 10.98, 33.73], [-14.64, 7.32, 33.57], [-13.9, 5.32, 33.28], [-13.68, 8.35, 31.86], [-15.83, 8.78, 31.54], [-13.15, 11.58, 30.68], [-14.01, 7.98, 29.68], [-13.35, 5.91, 29.35], [-12.94, 9.18, 28.12], [-15.08, 9.59, 27.8], [-15.91, 6.04, 26.86], [-13.24, 8.76, 25.91], [-15.38, 9.17, 25.59], [-12.15, 9.97, 24.42], [-14.28, 10.41, 24.05], [-15.07, 6.9, 22.85], [-12.49, 9.58, 22.23], [-14.61, 10.04, 21.9], [-11.48, 10.69, 20.69], [-13.55, 11.18, 20.38], [-10.91, 8.46, 33.73], [-11.84, 4.81, 33.57], [-7.61, 9.09, 33.28], [-10.88, 5.84, 31.86], [-13.04, 6.27, 31.54], [-10.35, 9.06, 30.68], [-11.21, 5.47, 29.68], [-7.06, 9.68, 29.35], [-10.15, 6.67, 28.12], [-12.28, 7.08, 27.8], [-9.61, 9.8, 26.86], [-10.45, 6.25, 25.91], [-12.58, 6.66, 25.59], [-9.33, 7.47, 24.4], [-11.47, 7.9, 24.05], [-8.73, 10.65, 22.83], [-9.65, 7.12, 22.17], [-11.78, 7.54, 21.91], [-8.67, 8.23, 20.53], [-10.77, 8.71, 20.34], [-8.11, 5.95, 33.73], [-5.54, 8.58, 33.57], [-4.81, 6.58, 33.28], [-8.09, 3.33, 31.86], [-10.24, 3.76, 31.54], [-7.55, 6.55, 30.68], [-4.92, 9.24, 29.68], [-4.26, 7.17, 29.35], [-7.35, 4.16, 28.12], [-9.48, 4.57, 27.8], [-6.82, 7.29, 26.86], [-7.65, 3.74, 25.91], [-9.78, 4.15, 25.59], [-6.54, 4.94, 24.43], [-8.68, 5.4, 24.04], [-6.0, 8.2, 22.89], [-6.88, 4.56, 22.23], [-8.97, 5.08, 21.89], [-5.81, 5.7, 20.76], [-7.84, 6.28, 20.38]], "relaxed_positions_A": [[-12.23, 8.16, 6.59], [-13.98, 11.27, 7.2], [-13.98, 8.79, 8.57], [-12.24, 6.55, 8.78], [-12.24, 10.34, 10.13], [-13.99, 7.17, 10.76], [-14.07, 10.46, 13.88], [-12.21, 7.4, 14.29], [-12.17, 9.87, 15.7], [-14.19, 12.06, 16.06], [-13.91, 8.28, 17.32], [-12.16, 11.53, 17.77], [-8.73, 8.16, 6.59], [-10.49, 11.27, 7.2], [-10.48, 8.79, 8.57], [-8.74, 6.55, 8.78], [-8.75, 10.34, 10.13], [-10.49, 7.17, 10.76], [-10.49, 10.5, 13.69], [-8.79, 7.34, 14.28], [-8.75, 9.84, 15.68], [-13.83, 5.82, 15.87], [-10.48, 8.24, 17.22], [-12.24, 5.16, 17.91], [-5.24, 8.16, 6.59], [-10.49, 4.99, 7.2], [-6.99, 8.79, 8.57], [-5.25, 6.55, 8.78], [-8.75, 4.06, 10.13], [-6.99, 7.17, 10.76], [-10.51, 4.13, 13.71], [-5.28, 7.24, 14.45], [-8.85, 3.49, 15.74], [-10.52, 5.76, 15.9], [-7.13, 8.23, 17.32], [-8.87, 5.06, 17.92], [-1.74, 8.16, 6.59], [-6.99, 4.99, 7.2], [-3.49, 8.79, 8.57], [-1.75, 6.55, 8.78], [-5.25, 4.06, 10.13], [-3.5, 7.17, 10.76], [-7.05, 4.1, 13.78], [-1.71, 7.37, 14.44], [-5.29, 3.59, 15.77], [-7.25, 5.78, 15.91], [-3.53, 8.31, 17.36], [-5.33, 5.33, 17.76], [-15.73, 8.16, 6.59], [0.0, 4.99, 7.2], [0.01, 2.51, 8.57], [-15.74, 6.55, 8.78], [1.74, 4.06, 10.13], [0.0, 0.9, 10.76], [-0.02, 4.2, 13.91], [-15.81, 7.32, 14.5], [1.67, 3.53, 15.89], [-0.03, 5.8, 16.12], [-0.05, 1.95, 17.49], [1.68, 5.08, 18.09], [-1.74, 1.88, 6.59], [-3.49, 4.99, 7.2], [-3.49, 2.51, 8.57], [1.75, 6.55, 8.78], [-1.75, 4.06, 10.13], [0.0, 7.17, 10.76], [-3.45, 4.18, 13.88], [-1.79, 1.1, 14.5], [-1.72, 3.58, 15.91], [-3.35, 5.82, 16.01], [-3.57, 2.08, 17.4], [-1.78, 5.23, 18.11], [-5.28, 3.47, 33.91], [-2.71, 6.09, 33.75], [-1.98, 4.1, 33.46], [-1.76, 7.13, 32.04], [-3.91, 7.55, 31.72], [-4.72, 4.07, 30.86], [-2.08, 6.76, 29.86], [-1.42, 4.69, 29.52], [-4.51, 1.68, 28.3], [-3.15, 8.36, 27.98], [-3.98, 4.81, 27.04], [-1.32, 7.54, 26.09], [-3.45, 7.95, 25.77], [-3.69, 2.48, 24.53], [-5.84, 2.9, 24.2], [-3.12, 5.61, 22.97], [-4.05, 2.06, 22.3], [-6.19, 2.5, 22.03], [-3.09, 3.11, 20.59], [-5.17, 3.66, 20.44], [-2.48, 0.96, 33.91], [0.09, 3.58, 33.75], [0.82, 1.59, 33.46], [1.04, 4.61, 32.04], [-1.11, 5.04, 31.72], [-1.92, 1.56, 30.86], [0.71, 4.25, 29.86], [-16.11, 8.45, 29.52], [1.78, 5.45, 28.3], [-0.36, 5.85, 27.98], [-1.18, 2.3, 27.04], [1.48, 5.03, 26.09], [-0.66, 5.43, 25.77], [2.6, 6.26, 24.54], [0.44, 6.66, 24.2], [-0.38, 3.11, 22.93], [2.23, 5.85, 22.34], [0.09, 6.26, 22.03], [-0.28, 0.65, 20.67], [-2.38, 1.08, 20.39], [-13.67, 11.01, 33.91], [-14.6, 7.35, 33.75], [-13.87, 5.35, 33.46], [-13.64, 8.38, 32.04], [-15.8, 8.81, 31.72], [-13.11, 11.61, 30.86], [-13.97, 8.01, 29.86], [-13.31, 5.94, 29.52], [-12.91, 9.21, 28.3], [-15.04, 9.62, 27.98], [-15.87, 6.07, 27.04], [-13.21, 8.79, 26.09], [-15.34, 9.2, 25.77], [-12.08, 10.03, 24.56], [-14.24, 10.44, 24.21], [-15.05, 6.9, 22.97], [-12.45, 9.61, 22.37], [-14.6, 10.04, 22.05], [-11.44, 10.73, 20.79], [-13.55, 11.17, 20.47], [-10.87, 8.49, 33.91], [-11.8, 4.84, 33.75], [-7.57, 9.12, 33.46], [-10.85, 5.87, 32.04], [-13.0, 6.3, 31.72], [-10.31, 9.09, 30.86], [-11.18, 5.5, 29.86], [-7.02, 9.71, 29.52], [-10.11, 6.7, 28.3], [-12.24, 7.11, 27.98], [-9.58, 9.83, 27.04], [-10.41, 6.28, 26.09], [-12.54, 6.69, 25.77], [-9.28, 7.53, 24.54], [-11.43, 7.93, 24.2], [-8.71, 10.67, 22.95], [-9.61, 7.15, 22.3], [-11.77, 7.55, 22.03], [-8.63, 8.26, 20.63], [-10.75, 8.72, 20.43], [-8.07, 5.98, 33.91], [-5.51, 8.61, 33.75], [-4.78, 6.61, 33.46], [-8.05, 3.36, 32.04], [-10.2, 3.79, 31.72], [-7.52, 6.58, 30.86], [-4.88, 9.27, 29.86], [-4.22, 7.2, 29.52], [-7.31, 4.19, 28.3], [-9.45, 4.6, 27.98], [-6.78, 7.32, 27.04], [-7.61, 3.77, 26.09], [-9.75, 4.18, 25.77], [-6.48, 5.0, 24.57], [-8.64, 5.43, 24.2], [-5.96, 8.21, 22.99], [-6.84, 4.59, 22.37], [-8.95, 5.07, 22.02], [-5.76, 5.73, 20.86], [-7.82, 6.26, 20.46]], "largest_force_eV_per_A": 0.062}, "notes_on_the_results": {"warnings": ["WTe₂ has few states at its Fermi level, which its faces, strain or doping can therefore move, and it's calculated without spin–orbit coupling."]}, "run_times": ["structure search with the learned potential PET-MAD and D3 (172 atoms): 321 s on 16 vCPUs (AMD EPYC).", "r²SCAN+rVV10 relaxation of a slab in our DFT code, 11 runs (100 to 172 atoms): 588 to 5,787 s each on 16 vCPUs (AMD EPYC, Intel Xeon).", "r²SCAN+rVV10 single point of a slab in our DFT code, 3 runs (172 atoms): 2,665 to 2,991 s each on 60 vCPUs (AMD EPYC).", "r²SCAN+rVV10 relaxation of a slab in our DFT code (72 atoms): 198 s on 16 vCPUs (AMD EPYC).", "r²SCAN+rVV10 single point of a slab in our DFT code (72 atoms): 134 s on 16 vCPUs (AMD EPYC).", "r²SCAN+rVV10 single point of a slab in our DFT code, 3 runs (100 atoms): 897 to 1,955 s each on 16 vCPUs (AMD EPYC)."]}